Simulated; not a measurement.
{"formula": "Na4U3MoN8", "space_group": "R-3m", "property": "Bader charges", "method": {"name": "r²SCAN, with Bader's analysis of the density", "program": "our DFT code", "known_error": "In our tests on over 100 crystals, our DFT code's and VASP's mean charges of an element differed by 0.01 e in the median, and by about 0.3 e at most, in perchlorates, where our DFT code's match a calculation with all the electrons."}, "notes": ["Sites are numbered by element in the order of the structure's list, and are given only where an element's atoms differ by 0.05 e or more.", "A range is over the atoms of one site, which the magnetic order or its distortion makes unlike.", "A Bader charge is not an oxidation state: in a salt it's usually smaller, and in an alloy it also counts how the atoms share the space.", "Our own script averages the atoms' charges, and gives any maximum of the density on a bond between two like atoms of a non-metal or metalloid to those atoms.", "The values leave out spin–orbit coupling.", "The remaining notes are on the crystal's structure and ground state.", "A partly filled 5f shell has several states in r²SCAN, and a calculation can end in one that is up to 0.1 eV per atom above the lowest, with another gap and another ranking of the magnetic orders. In our tests against measurement, r²SCAN bound U₂N₃ too strongly, by 0.12 to 0.15 eV per atom, though it had UN's formation energy right.", "The ground state's moments on uranium are the spins alone, without the orbital moments that spin–orbit coupling brings. The real moments on uranium, and their order, may be quite different, or they may vanish.", "r²SCAN puts the filled 5f levels of uranium too high and the empty ones too low, so the real gap may be much wider than r²SCAN's.", "The ground state's band edges weren't searched for again with spin–orbit coupling, so its gap with that may be too wide. The ground state's two gaps alone don't show whether spin–orbit coupling has inverted the bands.", "With spin–orbit coupling a gap in r²SCAN is usually too narrow, unless the bands are inverted, so it needn't be nearer the real one than the gap without.", "r²SCAN can choose the wrong magnetic order, or give one to a crystal that really has none."], "caution": "The crystal's structure or ground state is in some doubt; see the notes after the results.", "structure": {"cell": {"a": 6.795, "c": 16.838}, "sites": [["Na", "3a", 0, 0, 0], ["Na", "9e", 0.5, 0, 0], ["U", "9d", 0.5, 0, 0.5], ["Mo", "3b", 0, 0, 0.5], ["N", "6c", 0, 0, 0.2301], ["N", "18h", 0.1636, 0.8364, 0.1045]], "relaxed_in": "r²SCAN", "starting_structure": "a calculated one from the Alexandria database"}, "values": {"mean_charges_e": {"Na": 0.85, "U": 2.41, "Mo": 1.67, "N": -1.54}, "charges_of_unlike_sites_e": {"U": {"from": 2.36, "to": 2.45}}, "mean_basin_volumes_Å3": {"Na": 8.7, "U": 15.8, "Mo": 14.4, "N": 16.0}}, "ground_state": {"method": "r²SCAN", "program": "our DFT code", "energy_above_hull_meV_per_atom": 69, "magnetic_order": "antiferromagnetic", "kind_of_order_is_decided_in_this_method": false}, "notes_on_the_results": {"notes": ["The remaining notes are on the crystal's structure and ground state.", "The magnetic order is undecided, since the states that were compared may fill their orbitals differently.", "In its magnetic order, a distortion strains the crystal by up to 0.8% and shifts atoms by up to 0.04 Å, which is averaged out in the structure that is given."]}, "run_times": {"this_property": ["Our DFT code, r²SCAN single point with Bader charges (64 atoms, 64 k-points, spin-polarised): 5.8 min on 16 vCPUs (Intel Xeon)."]}}